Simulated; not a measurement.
{"formula": "HfS2", "space_group": "P-3m1", "property": "point defect", "of": {"defect": "Al on Hf's site"}, "method": {"name": "DD-RSH-CAM supercell at one k-point, with the atoms relaxed from where r²SCAN+rVV10 left them after a search in PBEsol, and corrected for its size", "program": "VASP 6.6.1, with our DFT code for the band gap and the permittivities, and pydefect 0.10.1 for the correction", "known_error": "Four deep acceptors' levels were 0.4 to 1.2 eV deeper than measured; those tests had no relaxation in the hybrid."}, "notes": ["Charges from +1 to −1 were calculated, in a supercell of 54 atoms whose images lie 10.9 Å apart. There, at one mean-value k-point, away from Γ, VASP relaxed nine defect structures with PBEsol, and then, with r²SCAN+rVV10, the best at each charge that the defect held. A relaxation stops, often at its first step in the second functional, once it is predicted to gain under 4 meV more in the first or 8 meV in the second, and that gain is counted. One that runs out of steps may have up to 50 meV left. The size correction (after Kumagai and Oba) uses a static permittivity of 5 to 36 by axis.", "This Al has no valence electron left to give once the defect's charge is −1, so at +1 the further holes are on the host's atoms, some of which may have formed a new bond. Only the nearest neighbours are listed, so longer bonds may be left out.", "The remaining notes are on the crystal's structure and ground state.", "The gap in r²SCAN+rVV10 is typically 20 to 30% too narrow, by our tests."], "caution": "Some of these results are doubtful; see the notes after them.", "structure": {"cell": {"a": 3.63, "c": 5.88}, "sites": [["Hf", "1a", 0, 0, 0], ["S", "2d", "1/3", "2/3", 0.2445]], "relaxed_in": "r²SCAN+rVV10", "starting_structure": "a calculated one from the Materials Project"}, "values": {"host_band_gap_eV": 2.11, "stable_charges": [1, -1], "further_charges_may_be_stable": true, "transition_levels": [{"charges": "+1/-1", "above_valence_band_eV": 0.39, "below_conduction_band_eV": 1.72}]}, "ground_state": {"method": "r²SCAN+rVV10", "program": "our DFT code", "energy_above_hull_meV_per_atom": 0, "magnetic_order": "none"}, "notes_on_the_results": {"notes": ["VASP then relaxed the perfect cell and three of the defect's structures in DD-RSH-CAM, on the same lattice but without dispersion forces. The perfect cell's atoms moved by up to 0.01 Å, which gained 0.04 eV, and the defect's structures were given the same moves beforehand. The valence-band top is the perfect cell's highest level, moved by r²SCAN's step from its k-point to the true top. The gap of 2.11 eV is DD-RSH-CAM's by our DFT code on r²SCAN's structure, plus the 0.03 eV by which relaxing widened it at the cell's k-point. These values leave out spin–orbit coupling, which hardly changes the ground state's gap. DD-RSH-CAM's share of exact exchange falls from 100% at short range to 13% at long range, which is the inverse of the crystal's electronic permittivity, and is half way between at 0.4 Å. Where a band edge is made of d levels whose shell isn't full, DD-RSH-CAM's gap can be far too wide: by 1 to 3 eV in the monoxides from MnO to NiO (Liu et al., 2020, J. Phys.: Condens. Matter 32, 015502). In our tests it is 0.7 eV too wide in TiO₂, whose shell is empty, and in LiCoO₂, whose cobalt has no moment, it is 6.5 eV where HSE06 gives 4.2.", "With r²SCAN+rVV10, VASP also ran the states that are stable or nearly so in a larger supercell, of 108 atoms whose images lie 13.9 Å apart, but at a charge of 0, a carrier that was held in the first cell didn't stay localised there. So they all keep the first cell's energies, of which that state's is less sure than usual.", "As the Fermi level rises through the gap, the defect's charge goes from +1 to −1. (+1/−1) lies 0.39 eV above the valence-band top and 1.72 eV below the conduction-band bottom. It takes more than one electron at once (negative U), and there the charge 0 lies 0.16 eV higher.", "Counting from the valence-band top, the study from r²SCAN+rVV10's energies, in HSE06's gap of 1.9 eV, has (0/−1) at 0.19 eV. That puts (0/−1) 1.67 eV below HSE06's conduction-band bottom. That study's energy at a charge of 0 isn't plain r²SCAN's, whose self-interaction tends to spread a carrier. The trapped hole's energy is taken from its orbital, as calculated in the same structure without that carrier. Not all of that study's levels are settled.", "At a charge of −1, it has 6 S at 2.45 Å, where Hf had 6 S at 2.53 Å. At a charge of +1, it has 6 S at 2.28 to 2.50 Å, where Hf had 6 S at 2.53 Å, and lies 0.5 Å off the site, and 2 S atoms have moved 0.7 Å towards the defect's site.", "The defect's own relaxation in DD-RSH-CAM gained 0.01 eV at +1, 0.02 eV at 0 and 0.01 eV at −1.", "The following capture's numbers are only for information, and aren't settled, since one of its two states isn't counted as stable. At a charge of 0 the defect can capture an electron from the conduction-band bottom, which frees 1.88 eV. The atoms then move, by 4.3 amu^½ Å in mass-weighted distance, and give 0.79 eV to phonons, so the emission peaks at 1.09 eV. Of that relaxation, 0.20 eV is the correction for the cell's size, mostly for the ions' polarisation beyond it. The motion and its forces are only those within the cell. By the forces that set off that motion, the phonons' mean energy is 28 meV, and so the Huang–Rhys factor is 28. That makes the band 0.35 eV wide at half its height in the cold, and 0.50 eV at 300 K. The two states' parabolas cross 0.38 eV up, which is the classical barrier to capture without light. Any error in DD-RSH-CAM's gap passes into these energies. This capture is at the level (0/−1), 0.23 eV above the valence-band top and 1.88 eV below the conduction-band bottom. That isn't among the levels above, since the state at a charge of 0 misses being stable by 0.16 eV where it comes nearest. In that state, with one unpaired electron and 74% of the atoms' spin on two S, it has 6 S at 2.37 to 2.47 Å, where Hf had 6 S at 2.53 Å.", "No starting structure put a second hole into the first one's distortion, so a state with two may lie lower than any here, which would deepen its level or add one.", "The remaining notes are on the crystal's structure and ground state.", "Only estimates put some other structures of this formula higher, so one may still be lower. They rest on stored DFT results in our DFT code's r²SCAN, shifted by a fit to the scale of our DFT code's r²SCAN+rVV10. Only the shift depends on structures that a learned potential relaxed."]}, "run_times": {"this_property": ["Our DFT code, r²SCAN DFPT permittivity and Born charges with their ground state (3 atoms, 288 k-points, 288-point k-mesh for the density and further k-points of its own for the field's response): 14 s on 4 vCPUs (AMD EPYC).", "Our DFT code, RPA@r²SCAN dielectric matrix at one q-point with its ground state (3 atoms, 9 k-points, 602 empty bands, 150 eV screening cutoff): 4 s on 4 vCPUs (AMD EPYC).", "Our DFT code, DD-RSH-CAM single point (3 atoms, 288 k-points): 17 s on 16 vCPUs (AMD EPYC).", "Our DFT code, DD-RSH-CAM's screened stand-in single point with band energies (3 atoms, 288 k-points, bands at 5 k-points): 41 s on 16 vCPUs (AMD EPYC).", "Our DFT code, r²SCAN single point, 2 runs (3 atoms): 3 s (196 k-points) and 5 s (700 k-points) on 4 vCPUs (AMD EPYC).", "Our DFT code, r²SCAN single point with band energies, 3 runs (3 atoms): from 4 s (320 k-points, bands at 4 k-points) to 6 s (196 k-points, bands at 119 k-points) on 4 vCPUs (AMD EPYC), summing to 15 s.", "Our DFT code, HSE06 single point with band energies (3 atoms, 288 k-points, bands at 4 k-points): 27 s on 16 vCPUs (AMD EPYC).", "Our DFT code, r²SCAN DFPT Γ-point phonons, permittivity and Born charges with their ground state (3 atoms, 288 k-points, 288-point k-mesh for the density and further k-points of its own for the field's response): 22 s on 4 vCPUs (AMD EPYC).", "pydefect, finite-size charge corrections, 19 runs: 2 to 5 s each on 4 vCPUs (AMD EPYC), summing to 55 s.", "Its runs, timed or not, include those on the perfect crystal, and the semilocal search for the defect's structures."]}}